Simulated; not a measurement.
{"formula": "CeRhC2", "space_group": "P4_3", "property": "a calculation that gave no result", "of": {"calculation": "small strains"}, "method": {"name": "small strains, for the crystal as relaxed in r²SCAN", "program": "The DFT code for the ground state"}, "notes": ["The remaining notes are on the crystal's structure and ground state.", "r²SCAN leaves the 4f electron of trivalent Ce at the Fermi level, which can make an insulator a metal. A partly filled 4f shell has several states in r²SCAN, and a calculation can end in one that is up to 0.1 eV per atom above the lowest.", "r²SCAN can give a metal moments that are too large, or that the real one lacks, and can choose the wrong order."], "caution": "The crystal's structure or ground state is in some doubt; see the notes after the results.", "structure": {"cell": {"a": 3.921, "c": 15.307}, "sites": [["Ce", "4a", 0.1386, 0.1405, 0], ["Rh", "4a", 0.3469, 0.361, 0.4065], ["C", "4a", 0.1485, 0.6456, 0.8618], ["C", "4a", 0.3428, 0.3518, 0.5405]], "relaxed_in": "r²SCAN", "starting_structure": "a measured one from the Crystallography Open Database"}, "ground_state": {"method": "r²SCAN", "program": "dft", "energy_above_hull_meV_per_atom": 0, "magnetic_order": "ferromagnetic", "kind_of_order_is_decided_in_this_method": false}, "notes_on_the_results": {"notes": ["A strained cell's electrons did not reach self-consistency.", "The remaining notes are on the crystal's structure and ground state.", "The magnetic order is undecided, since the lowest states are too close to rank with confidence."]}, "run_times": {"this_calculation": ["r²SCAN relaxation in a fixed cell for the elastic constants, with its SCF unconverged, 10 runs (16 atoms, 1,445 k-points, spin-polarised): 34 to 97 min each on 16 vCPUs (AMD EPYC), summing to 10 h.", "r²SCAN relaxation in a fixed cell for the elastic constants, 2 runs (16 atoms, 1,445 k-points, spin-polarised, 7 steps): 60 min to 2.6 h each on 16 vCPUs (AMD EPYC).", "Together these used 218 vCPU-hours."]}}